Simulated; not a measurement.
{"property": "binding energies and charge levels of a defect pair", "host": "monoclinic HfO₂", "formula": "HfO2", "space_group": "P2_1/c", "defect": "N on a site of O next to Sn on a site of Hf", "symbol": "N_O–Sn_Hf", "method": "The defects' values and the gaps are calculated by DFT, and not measured. The main ones are the hybrid HSE06's, with PBE0's and r²SCAN's beside them where those were obtained. The program is the DFT code, a plane-wave PAW code, at 420 eV, with one mean-value k-point in each supercell. In every functional the cell is held at r²SCAN's lattice, and the host's sites and the distances between them are r²SCAN's. At each charge r²SCAN relaxed many starts in the small cell (sites, bonds made or broken, spins and random moves), and the best of those in the main cell. HSE06 then relaxed the best few at the charges that might be stable, with further starts where a carrier might settle on one atom. PBE0, whose gap is wider, relaxed HSE06's lowest states again. Charged cells have Kumagai and Oba's correction (Phys. Rev. B 89, 195205), by our own code, with the static permittivity. Band edges are the perfect crystal's in the same functional, a hybrid's from a coarse mesh plus r²SCAN's change to a fine one, and they aren't shifted to the measured gap. As a check of the size, r²SCAN's lowest structures were relaxed again in the large cell. There is no spin–orbit coupling, dispersion term or vibrational energy. Each run's spin is collinear and fixed. Open shells with no net spin were tried only on dangling bonds in a covalent crystal, or where some moments had turned over by themselves. Holes on separate anions were mostly tried only with parallel spins, so their net spin is undecided.", "known_error": "Against 60 measured levels of pairs, most of them in Si and none a deep one in an oxide, this method's HSE06 missed by 0.09 eV on average and by at most 0.42, so close levels or spins may be in the wrong order, and 14 of the 60 came out metastable or at or beyond a band's edge. Against 18 measured binding energies HSE06 missed by 0.21 eV on average and by at most 0.74, nearly always binding too strongly. Other functionals' values weren't checked against measurements. Levels in wide-gap oxides and nitrides are probably less sure, since they move with the share of exact exchange. The large cell moved about 95% of r²SCAN's levels and bindings by 0.09 eV or less, though it tends to move a layered host's further. Searching 61 defects again, with three times the random moves, found a lower state in HSE06 for 5 of them, by 0.2 to 0.5 eV, and at 7 of 183 stable charges.", "definitions": "The two parts are nearest neighbours of their kinds of site, and an interstitial lies beside its partner or on an atom beside it. A binding energy is the separate parts' energy less the pair's, so it's positive where they attract. At a fixed charge the parts share it in the cheapest way that their counted states allow, which may leave a hole (h⁺) or an electron (e⁻) to the crystal. At a given Fermi level each has its own stable charge, and electrons come and go at that level. A neutral defect is the lowest of its neutral state and its charged ones with their carriers given to the crystal, at the band's edge or self-trapped. Each charge has the lowest sites, shape and spin that were found for it, so a level may join states on unlike sites. Levels are thermodynamic. Stable charges, structures and unlabelled values are HSE06's. A level at or just beyond an edge is of a localised state, and may lie inside the real gap, above all where HSE06's is too narrow. Another functional's values are for the same charges, from its own valence band, and may lie outside its own gap. They're left out where no such state was obtained in it, or its lowest isn't counted. A state isn't counted if a carrier has over 30% of its weight spread on the far half of the atoms, so shallow, hydrogen-like levels are missing, and such a donor or acceptor shows as charged across the gap. Nor is one in which the host breaks down at an extreme charge, by joining its anions with more holes than the parts bring or by further atoms leaving their sites, though most that have a milder charge's shape do count, as do most pairs with v_O at +2. Such states weren't searched in full. A state's energy is its cell's less the perfect cell's, with its electrons exchanged at the valence band's top and no reservoir for its atoms. Its nearest atoms are in Å from its middle. An atom's moment is the spin in its share of the cell, which can be a neighbour's dangling bond's. A small v is a vacancy.", "notes_with_values_in_HSE06_unless_they_name_another_method": ["Some of these results are doubtful; see the notes after them."], "band_gap_eV": {"HSE06": 5.69, "PBE0": 6.45, "r2SCAN": 4.59}, "binding_energies": {"at_fixed_charge": [{"reaction": "N_O(+5) + Sn_Hf(0) → N_O–Sn_Hf(+5)", "binding_eV": {"HSE06": -0.03, "PBE0": -0.03, "r2SCAN": -0.06, "r2SCAN_in_the_large_cell": 0.04}}, {"reaction": "N_O(+4) + Sn_Hf(0) → N_O–Sn_Hf(+4)", "binding_eV": {"HSE06": 0.09, "PBE0": 0.09, "r2SCAN": 0.09, "r2SCAN_in_the_large_cell": 0.11}}, {"reaction": "N_O(+2) + Sn_Hf(0) → N_O–Sn_Hf(+2)", "binding_eV": {"HSE06": 0.31, "PBE0": 0.31, "r2SCAN": 0.28, "r2SCAN_in_the_large_cell": 0.26}}, {"reaction": "N_O(+1) + Sn_Hf(0) → N_O–Sn_Hf(+1)", "binding_eV": {"HSE06": 0.43, "PBE0": 0.43, "r2SCAN": 0.41, "r2SCAN_in_the_large_cell": 0.42}}, {"reaction": "N_O(-1) + Sn_Hf(0) → N_O–Sn_Hf(-1)", "binding_eV": {"HSE06": 0.33, "PBE0": 0.33, "r2SCAN": 0.29, "r2SCAN_in_the_large_cell": 0.29}}, {"reaction": "N_O(-1) + Sn_Hf(-2) → N_O–Sn_Hf(-3)", "binding_eV": {"HSE06": -0.68, "PBE0": -0.69, "r2SCAN": -0.64, "r2SCAN_in_the_large_cell": -0.65}}], "by_fermi_level_in_HSE06": [{"fermi_level": "the host's own trapped hole's", "reaction": "N_O(+6) + Sn_Hf(+1) + 2 e⁻ → N_O–Sn_Hf(+5)", "binding_eV": {"HSE06": -0.2}}, {"fermi_level": "mid-gap", "reaction": "N_O(-1) + Sn_Hf(0) → N_O–Sn_Hf(-1)", "binding_eV": {"HSE06": 0.33}}, {"fermi_level": "the conduction band's bottom", "reaction": "N_O(-1) + Sn_Hf(-2) → N_O–Sn_Hf(-3)", "binding_eV": {"HSE06": -0.68}}], "between_neutral_defects_in_HSE06": {"binding_eV": {"HSE06": 0.42}, "with_their_carriers_in_the_crystal": []}, "further_apart_in_r2SCAN": {"charge": -1, "about": "Some pairings beyond nearest neighbours, on the nearest pair's kinds of site, each relaxed once at its spin, with no search. A negative energy means that it's bound more strongly.", "pairings": [{"sites_apart_Å": 3.84, "energy_above_the_nearest_pair_eV": {"r2SCAN": 0.28}}, {"sites_apart_Å": 4.02, "energy_above_the_nearest_pair_eV": {"r2SCAN": 0.31}}, {"sites_apart_Å": 4.24, "energy_above_the_nearest_pair_eV": {"r2SCAN": 0.26}}, {"sites_apart_Å": 4.36, "energy_above_the_nearest_pair_eV": {"r2SCAN": 0.27}}, {"sites_apart_Å": 4.45, "energy_above_the_nearest_pair_eV": {"r2SCAN": 0.3}}, {"sites_apart_Å": 4.49, "energy_above_the_nearest_pair_eV": {"r2SCAN": 0.28}}, {"sites_apart_Å": 4.6, "energy_above_the_nearest_pair_eV": {"r2SCAN": 0.26}}, {"sites_apart_Å": 4.92, "energy_above_the_nearest_pair_eV": {"r2SCAN": 0.29}}]}}, "stable_charges_in_HSE06": [5, 4, 2, 1, -1, -3], "charge_transition_levels": [{"transition": "(+5/+4)", "above_valence_band_eV": {"HSE06": 0.41, "PBE0": 0.78, "r2SCAN": -0.3, "r2SCAN_in_the_large_cell": -0.22}, "below_conduction_band_in_HSE06_eV": 5.28}, {"transition": "(+4/+2)", "above_valence_band_eV": {"HSE06": 1.15, "PBE0": 1.53, "r2SCAN": 0.34, "r2SCAN_in_the_large_cell": 0.35}, "below_conduction_band_in_HSE06_eV": 4.54}, {"transition": "(+2/+1)", "above_valence_band_eV": {"HSE06": 1.69, "PBE0": 2.08, "r2SCAN": 0.97, "r2SCAN_in_the_large_cell": 0.94}, "below_conduction_band_in_HSE06_eV": 4.0}, {"transition": "(+1/-1)", "above_valence_band_eV": {"HSE06": 1.72, "PBE0": 2.1, "r2SCAN": 0.91, "r2SCAN_in_the_large_cell": 0.92}, "below_conduction_band_in_HSE06_eV": 3.97}, {"transition": "(-1/-3)", "above_valence_band_eV": {"HSE06": 5.04, "PBE0": 5.44, "r2SCAN": 4.28, "r2SCAN_in_the_large_cell": 4.29}, "below_conduction_band_in_HSE06_eV": 0.64}], "levels_of_metastable_charges_between": [{"transition": "(+4/+3)", "above_valence_band_eV": {"HSE06": 1.26, "r2SCAN": 0.35}, "below_conduction_band_in_HSE06_eV": 4.43}, {"transition": "(+3/+2)", "above_valence_band_eV": {"HSE06": 1.04, "r2SCAN": 0.32}, "below_conduction_band_in_HSE06_eV": 4.64}, {"transition": "(+1/0)", "above_valence_band_eV": {"HSE06": 1.76, "PBE0": 2.14, "r2SCAN": 0.83, "r2SCAN_in_the_large_cell": 0.86}, "below_conduction_band_in_HSE06_eV": 3.92}, {"transition": "(0/-1)", "above_valence_band_eV": {"HSE06": 1.67, "PBE0": 2.07, "r2SCAN": 0.98, "r2SCAN_in_the_large_cell": 0.99}, "below_conduction_band_in_HSE06_eV": 4.02}, {"transition": "(-1/-2)", "above_valence_band_eV": {"HSE06": 5.26, "r2SCAN": 4.45}, "below_conduction_band_in_HSE06_eV": 0.43}, {"transition": "(-2/-3)", "above_valence_band_eV": {"HSE06": 4.83, "r2SCAN": 4.11}, "below_conduction_band_in_HSE06_eV": 0.86}], "parts_alone": {"N_O": {"stable_charges_in_HSE06": [6, 5, 4, 2, -1], "charge_transition_levels": [{"transition": "(+6/+5)", "above_valence_band_eV": {"HSE06": 0.22, "PBE0": 0.6, "r2SCAN": -0.72, "r2SCAN_in_the_large_cell": -0.7}, "below_conduction_band_in_HSE06_eV": 5.47}, {"transition": "(+5/+4)", "above_valence_band_eV": {"HSE06": 0.53, "PBE0": 0.91, "r2SCAN": -0.15, "r2SCAN_in_the_large_cell": -0.15}, "below_conduction_band_in_HSE06_eV": 5.15}, {"transition": "(+4/+2)", "above_valence_band_eV": {"HSE06": 1.26, "PBE0": 1.64, "r2SCAN": 0.43, "r2SCAN_in_the_large_cell": 0.42}, "below_conduction_band_in_HSE06_eV": 4.43}, {"transition": "(+2/-1)", "above_valence_band_eV": {"HSE06": 1.71, "PBE0": 2.1, "r2SCAN": 0.93, "r2SCAN_in_the_large_cell": 0.94}, "below_conduction_band_in_HSE06_eV": 3.97}], "levels_of_metastable_charges_between": [{"transition": "(+4/+3)", "above_valence_band_eV": {"HSE06": 1.31, "PBE0": 1.7, "r2SCAN": 0.51, "r2SCAN_in_the_large_cell": 0.51}, "below_conduction_band_in_HSE06_eV": 4.37}, {"transition": "(+3/+2)", "above_valence_band_eV": {"HSE06": 1.21, "PBE0": 1.58, "r2SCAN": 0.35, "r2SCAN_in_the_large_cell": 0.33}, "below_conduction_band_in_HSE06_eV": 4.48}, {"transition": "(+2/+1)", "above_valence_band_eV": {"HSE06": 1.81, "PBE0": 2.2, "r2SCAN": 1.09, "r2SCAN_in_the_large_cell": 1.09}, "below_conduction_band_in_HSE06_eV": 3.87}, {"transition": "(+1/0)", "above_valence_band_eV": {"HSE06": 1.75, "PBE0": 2.12, "r2SCAN": 0.8, "r2SCAN_in_the_large_cell": 0.82}, "below_conduction_band_in_HSE06_eV": 3.94}, {"transition": "(0/-1)", "above_valence_band_eV": {"HSE06": 1.58, "PBE0": 1.98, "r2SCAN": 0.89, "r2SCAN_in_the_large_cell": 0.9}, "below_conduction_band_in_HSE06_eV": 4.11}]}, "Sn_Hf": {"stable_charges_in_HSE06": [1, 0, -2], "charge_transition_levels": [{"transition": "(+1/0)", "above_valence_band_eV": {"HSE06": 0.16, "PBE0": 0.54}, "below_conduction_band_in_HSE06_eV": 5.53}, {"transition": "(0/-2)", "above_valence_band_eV": {"HSE06": 4.54, "PBE0": 4.94, "r2SCAN": 3.82, "r2SCAN_in_the_large_cell": 3.82}, "below_conduction_band_in_HSE06_eV": 1.15}], "levels_of_metastable_charges_between": [{"transition": "(0/-1)", "above_valence_band_eV": {"HSE06": 4.76, "PBE0": 5.17, "r2SCAN": 4.01, "r2SCAN_in_the_large_cell": 4.01}, "below_conduction_band_in_HSE06_eV": 0.92}, {"transition": "(-1/-2)", "above_valence_band_eV": {"HSE06": 4.31, "PBE0": 4.71, "r2SCAN": 3.62, "r2SCAN_in_the_large_cell": 3.63}, "below_conduction_band_in_HSE06_eV": 1.37}]}}, "states": [{"method": "HSE06", "charge": 5, "stable_for_fermi_levels_eV": [0.0, 0.41], "net_spin_μB": 0, "structure": "One O lies between the sites, with 1 N at 1.22 Å, 5 O at 2.13 to 2.72 Å and 2 Hf at 2.35 to 2.70 Å. One O lies between the sites, with 1 N at 1.24 Å, 4 O at 2.13 to 2.65 Å and 2 Hf at 2.33 to 2.38 Å. One Sn lies on a 7-fold site of Hf, with 6 O at 2.01 to 2.24 Å. One N lies between the sites, with 2 O at 1.22 to 1.24 Å and 2 Hf at 2.21 to 2.91 Å. A 3-fold site of O is empty, 2.29 Å from the O, 1.99 Å from the O and 3.72 Å from the Sn. A 3-fold site of O is empty, 3.07 Å from the O, 1.00 Å from the O and 5.73 Å from the Sn. A 3-fold site of O is empty, 1.02 Å from the O, 3.03 Å from the O and 2.25 Å from the Sn.", "energy_eV": {"HSE06": 9879.509}, "of_which_Kumagai_Oba_correction_eV": 1.895, "nearest_atoms": ["O -0.38 -0.69 -0.25", "O 0.13 0.34 1.55", "Sn -0.76 -0.43 -3.05", "N 0.38 0.04 0.37", "O 0.44 -1.94 -3.61", "O -1.42 0.92 -4.39", "O 0.91 0.59 -2.34", "O -2.04 -1.62 -1.92", "O -1.80 1.05 -1.77", "Hf 2.17 -0.13 -0.92", "O -1.91 -1.57 -4.60", "Hf -1.30 -2.85 -0.23", "Hf -1.39 2.58 -0.41", "O 2.17 1.00 3.39", "Hf -1.85 -0.65 2.25", "Hf 0.89 -0.20 4.57", "Hf 1.44 2.30 1.86", "O -0.39 2.93 1.43", "O 2.77 1.04 0.75", "O -0.87 -1.09 4.05", "O -0.58 -2.20 1.68", "O 2.38 -1.55 0.61", "O -2.29 0.91 0.83", "O 0.56 -3.60 -0.15", "O 0.01 3.86 -1.07", "O -0.30 1.37 5.07"], "next_state_found": {"method": "HSE06", "higher_by_eV": {"HSE06": 0.13}, "net_spin_μB": 0, "structure": "One N lies between the sites, with 2 O at 1.24 to 1.27 Å and 4 Hf at 2.59 to 2.93 Å. One Sn lies on a 7-fold site of Hf, with 6 O at 2.01 to 2.27 Å. A 3-fold site of O is empty, 2.24 Å from the N and 2.29 Å from the Sn. Those two atoms are 3.91 Å apart. Of the host's other atoms, these have drawn apart: O–Hf from 2.14 to 2.83 Å."}}, {"method": "HSE06", "charge": 4, "stable_for_fermi_levels_eV": [0.41, 1.15], "net_spin_μB": 1, "structure": "One N lies between the sites, with 2 O at 1.33 to 1.36 Å and 3 Hf at 2.30 to 2.75 Å. One Sn lies on a 7-fold site of Hf, with 6 O at 2.01 to 2.26 Å. A 3-fold site of O is empty, 2.08 Å from the N and 2.29 Å from the Sn. Those two atoms are 3.77 Å apart. Of the host's other atoms, these have drawn apart: O–Hf from 2.14 to 2.88 Å. Its largest moments, in μB, are 0.59 on N, 0.18 on O and 0.12 on O.", "energy_eV": {"HSE06": 9879.92}, "of_which_Kumagai_Oba_correction_eV": 1.091, "nearest_atoms": ["N 0.39 0.66 1.72", "Sn -0.56 0.04 -1.88", "O 0.38 0.86 3.03", "O 0.67 1.85 1.13", "O -1.23 1.42 -3.19", "O 1.14 0.93 -1.27", "O 0.60 -1.53 -2.41", "O -1.72 -1.09 -0.61", "O -1.72 -1.09 -3.36", "O -1.61 1.55 -0.56", "Hf -1.10 -2.39 0.98", "Hf 2.23 0.36 0.38", "O -0.32 -1.62 2.76", "O -2.10 1.41 2.06", "O 0.77 -3.12 1.04", "Hf -1.59 -0.13 3.46", "Hf 1.57 2.75 3.06", "O 3.03 1.46 2.03", "O 2.59 -1.09 1.83", "Hf -1.13 3.06 0.84"], "next_state_found": {"method": "HSE06", "higher_by_eV": {"HSE06": 0.19}, "net_spin_μB": 1, "structure": "One O lies between the sites, with 1 N at 1.32 Å, 6 O at 2.24 to 2.84 Å, 1 Hf at 2.29 Å and 1 Sn at 2.29 Å. One N lies between the sites, with 2 O at 1.32 to 1.34 Å and 3 Hf at 2.35 to 2.76 Å. One Sn lies on a 7-fold site of Hf, with 7 O at 2.06 to 2.29 Å. A 3-fold site of O is empty, 1.92 Å from the O, 1.06 Å from the N and 3.85 Å from the Sn. A 3-fold site of O is empty, 1.05 Å from the O, 2.35 Å from the N and 2.21 Å from the Sn. The two empty sites are 2.79 Å apart. Its largest moments, in μB, are 0.52 on N, 0.18 on O and 0.17 on O."}}, {"method": "HSE06", "charge": 3, "stable_for_fermi_levels_eV": null, "net_spin_μB": 0, "structure": "One N lies between the sites, with 2 O at 1.44 to 1.45 Å and 3 Hf at 2.08 to 2.79 Å. One Sn lies on a 7-fold site of Hf, with 6 O at 2.01 to 2.21 Å. A 3-fold site of O is empty, 1.02 Å from the N and 2.28 Å from the Sn. Those two atoms are 3.28 Å apart. Of the host's other atoms, these have drawn apart: Hf–O from 2.04 to 2.69 Å.", "energy_eV": {"HSE06": 9881.177}, "of_which_Kumagai_Oba_correction_eV": 0.579}, {"method": "HSE06", "charge": 2, "stable_for_fermi_levels_eV": [1.15, 1.69], "net_spin_μB": 1, "structure": "One N lies 0.94 Å from a 3-fold site of O, with 1 O at 1.38 Å and 2 Hf at 2.13 to 2.24 Å. One Sn lies on a 7-fold site of Hf, with 6 O at 2.01 to 2.21 Å. Those two atoms are 3.15 Å apart. Its largest moments, in μB, are 0.77 on N and 0.12 on O.", "energy_eV": {"HSE06": 9882.22}, "of_which_Kumagai_Oba_correction_eV": 0.186, "nearest_atoms": ["N 0.40 -0.38 1.48", "Sn -0.40 0.38 -1.48", "O 0.24 -0.83 2.77", "O 1.31 1.30 -0.94", "O -1.03 1.77 -2.80", "O 0.76 -1.19 -2.00", "O -1.72 -0.81 -0.38", "Hf -0.93 -2.04 1.22", "O -1.40 1.83 -0.18", "O -1.52 -0.73 -3.02", "Hf 2.22 0.78 0.90", "O 2.84 -0.74 2.24", "O 0.90 -2.93 1.54", "O 0.96 2.26 1.54", "O -2.31 -0.77 2.26"], "next_state_found": {"method": "HSE06", "higher_by_eV": {"HSE06": 0.08}, "net_spin_μB": 1, "structure": "One N lies 0.85 Å from a 3-fold site of O, with 1 O at 1.36 Å, 1 Sn at 2.16 Å and 1 Hf at 2.17 Å. One Sn lies on a 7-fold site of Hf, with 6 O at 2.07 to 2.20 Å and 1 N at 2.16 Å. Those two atoms are 2.16 Å apart. Its largest moments, in μB, are 0.77 on N and 0.14 on O."}}, {"method": "HSE06", "charge": 1, "stable_for_fermi_levels_eV": [1.69, 1.72], "net_spin_μB": 0, "structure": "One N lies 0.55 Å from a 3-fold site of O, with 1 O at 1.48 Å, 1 Sn at 2.10 Å and 2 Hf at 2.19 to 2.20 Å. One Sn lies on a 7-fold site of Hf, with 6 O at 2.04 to 2.54 Å and 1 N at 2.10 Å. Those two atoms are 2.10 Å apart. Of the host's other atoms, these have drawn apart: Hf–O from 2.14 to 3.08 Å.", "energy_eV": {"HSE06": 9883.909}, "of_which_Kumagai_Oba_correction_eV": 0.009, "nearest_atoms": ["N 0.65 0.62 -0.55", "Sn -0.65 -0.62 0.55", "O 0.83 0.10 -1.92", "O 1.01 -1.75 0.90", "O -1.37 -1.95 -0.89", "O 0.14 0.23 2.30", "O -2.22 0.55 1.44", "O -1.77 -2.07 1.72", "Hf -0.40 1.76 -2.10", "Hf 2.21 2.06 0.04", "O -1.95 0.63 -1.23", "O 1.42 2.73 -1.83", "O 3.35 0.52 -1.11"], "next_state_found": {"method": "HSE06", "higher_by_eV": {"HSE06": 0.28}, "net_spin_μB": 0, "structure": "One N lies between the sites, with 1 O at 1.49 Å, 1 Sn at 2.01 Å and 2 Hf at 2.11 to 2.42 Å. One Sn lies 0.32 Å from a 7-fold site of Hf, with 5 O at 1.99 to 2.26 Å and 1 N at 2.01 Å. A 3-fold site of O is empty, 1.21 Å from the N and 2.31 Å from the Sn. Those two atoms are 2.01 Å apart."}}, {"method": "HSE06", "charge": 0, "stable_for_fermi_levels_eV": null, "net_spin_μB": 1, "structure": "One N lies on a 3-fold site of O, with 1 Sn at 2.06 Å, 2 Hf at 2.16 to 2.19 Å and 3 O at 2.62 to 2.75 Å. One Sn lies on a 7-fold site of Hf, with 6 O at 2.03 to 2.57 Å and 1 N at 2.06 Å. Those two atoms are 2.06 Å apart. Its largest moments, in μB, are 0.88 on N.", "energy_eV": {"HSE06": 9885.673}, "of_which_Kumagai_Oba_correction_eV": 0}, {"method": "HSE06", "charge": -1, "stable_for_fermi_levels_eV": [1.72, 5.04], "net_spin_μB": 0, "structure": "One N lies on a 4-fold site of O, with 1 Sn at 2.05 Å, 3 Hf at 2.15 to 2.22 Å and 4 O at 2.57 to 2.71 Å. One Sn lies on a 7-fold site of Hf, with 6 O at 2.04 to 2.54 Å and 1 N at 2.05 Å. Those two atoms are 2.05 Å apart.", "energy_eV": {"HSE06": 9887.343}, "of_which_Kumagai_Oba_correction_eV": 0.174, "nearest_atoms": ["N -0.35 -0.65 -0.71", "Sn 0.35 0.65 0.71", "O 2.10 -0.36 1.01", "O 1.44 2.22 -0.04", "O 1.07 1.38 2.58", "Hf -1.89 -1.80 0.25", "O -1.23 1.82 1.62", "Hf -1.46 0.33 -2.33", "Hf 0.70 -2.21 -1.88", "O -0.79 -0.83 1.96", "O -0.93 1.94 -1.07", "O -2.68 -1.19 -1.65", "O 0.09 -0.80 -3.37", "O -0.83 -3.40 -0.94"], "next_state_found": {"method": "HSE06", "higher_by_eV": {"HSE06": 0.16}, "net_spin_μB": 0, "structure": "One N lies on a 4-fold site of O, with 1 Sn at 2.10 Å, 3 Hf at 2.11 to 2.18 Å and 4 O at 2.58 to 2.72 Å. One Sn lies on a 7-fold site of Hf, with 6 O at 2.04 to 2.45 Å and 1 N at 2.10 Å. Those two atoms are 2.10 Å apart."}}, {"method": "HSE06", "charge": -2, "stable_for_fermi_levels_eV": null, "net_spin_μB": 1, "structure": "One N lies on a 4-fold site of O, with 3 Hf at 2.08 to 2.17 Å, 1 Sn at 2.16 Å and 3 O at 2.56 to 2.70 Å. One Sn lies on a 7-fold site of Hf, with 6 O at 2.06 to 2.61 Å and 1 N at 2.16 Å. Those two atoms are 2.16 Å apart. Its largest moments, in μB, are 0.38 on Sn.", "energy_eV": {"HSE06": 9892.6}, "of_which_Kumagai_Oba_correction_eV": 0.516}, {"method": "HSE06", "charge": -3, "stable_for_fermi_levels_eV": [5.04, 5.69], "net_spin_μB": 0, "structure": "One N lies on a 4-fold site of O, with 3 Hf at 2.04 to 2.14 Å, 1 Sn at 2.29 Å and 2 O at 2.54 to 2.57 Å. One Sn lies on a 7-fold site of Hf, with 6 O at 2.14 to 2.69 Å and 1 N at 2.29 Å. Those two atoms are 2.29 Å apart.", "energy_eV": {"HSE06": 9897.428}, "of_which_Kumagai_Oba_correction_eV": 1.032, "nearest_atoms": ["N -0.62 0.76 0.58", "Sn 0.62 -0.76 -0.58", "Hf 0.10 2.11 1.94", "Hf -2.05 -0.43 1.51", "Hf -1.65 1.68 -1.05", "O 2.49 0.23 -0.27", "O 1.36 -1.57 1.41", "O 1.75 -2.63 -1.38", "O -0.23 0.75 -2.27", "O -2.92 0.21 -0.35", "O -1.20 -2.16 0.51", "O -1.03 3.29 0.31", "O -0.96 0.59 3.24", "O -0.73 -2.10 -2.48"], "next_state_found": {"method": "HSE06", "higher_by_eV": {"HSE06": 0.09}, "net_spin_μB": 0, "structure": "One N lies on a 4-fold site of O, with 3 Hf at 2.06 to 2.11 Å, 1 Sn at 2.24 Å and 2 O at 2.50 to 2.63 Å. One Sn lies on a 7-fold site of Hf, with 6 O at 2.14 to 2.67 Å and 1 N at 2.24 Å. Those two atoms are 2.24 Å apart."}}], "search": {"charges_tried": [-5, -4, -3, -2, -1, 0, 1, 2, 3, 4, 5, 6, 7, 8], "r2SCAN_relaxations_in_the_small_cell": 824, "r2SCAN_relaxations_in_the_main_cell": 96, "HSE06_relaxations": 55}, "host_crystal": {"lattice": "relaxed in r²SCAN", "primitive_cell_Å": ["5.1140 0.0000 -0.0063", "0.0000 5.1815 0.0000", "-0.8642 0.0000 5.2243"], "atoms_Å": ["Hf 0.8923 0.2168 1.5230", "Hf 3.3574 4.9648 3.6950", "Hf 3.7896 2.8075 1.0828", "Hf 0.4602 2.3740 4.1351", "O -0.1845 3.8465 2.7241", "O 4.4343 1.3350 2.4938", "O 4.0022 1.2557 5.1060", "O 0.2476 3.9258 0.1120", "O 1.6318 0.8613 3.4243", "O 2.6180 4.3202 1.7937", "O 2.1859 3.4521 4.4058", "O 2.0639 1.7294 0.8121"], "static_permittivity_in_r2SCAN_xx_yy_zz": [19.8, 18.3, 15.0], "supercells": {"small": {"atoms": 96, "nearest_image_Å": 10.6}, "main": {"atoms": 144, "nearest_image_Å": 12.4, "matrix": [[-1, 2, -1], [1, 2, 1], [2, -1, -1]], "k_point": [0.23, -0.23, -0.208]}, "large": {"atoms": 288, "nearest_image_Å": 15.9}}}, "notes_on_the_results": {"notes_with_values_in_HSE06_unless_they_name_another_method": ["N_O–Sn_Hf(+5) has more of the host's atoms off their sites than at -1, so its further carriers may be held by the rearranged host as much as by the defect.", "N_O–Sn_Hf(-3) has more electrons than such parts usually hold, near the conduction band, so some may be the host's own.", "N_O(+6) has more of the host's atoms off their sites than at -1, so its further carriers may be held by the rearranged host as much as by the defect.", "N_O(+6) has a charge correction of 3.3 eV, so its energy is less sure.", "N_O(+6) fits a point charge poorly, so its correction may be off by 0.2 eV, by a rough estimate.", "N_O(+5) fits a point charge poorly, so its correction may be off by 0.2 eV, by a rough estimate.", "In HSE06 the host traps a hole by itself, 0.10 eV from the band's edge, so a further one that a defect holds no more than 0.05 eV deeper isn't counted."]}, "run_times": ["search of many r²SCAN relaxations, four at a time, in the small cell, 16 runs (96 atoms): 2,035 to 4,666 s each on 16 vCPUs (AMD EPYC).", "r²SCAN relaxation, in the main cell, 105 runs: 64 to 647 s each on 8 vCPUs (AMD EPYC, Intel Xeon).", "HSE06 band edges, in the primitive cell (12 atoms): 17 s on 32 vCPUs (AMD EPYC).", "r²SCAN band edges, in the primitive cell, 2 runs (12 atoms): 8 to 42 s each on 32 vCPUs (AMD EPYC).", "HSE06 relaxation, in the main cell, 56 runs: 7 to 47 s each on one H100.", "r²SCAN relaxation, in the large cell: 94 s on 32 vCPUs (AMD EPYC).", "r²SCAN relaxation, in the large cell, 8 runs: 7 to 15 s each on one H100.", "PBE0 relaxation, in the main cell, 9 runs: 6 to 11 s each on one H100.", "PBE0 band edges, in the primitive cell (12 atoms): 15 s on 32 vCPUs (AMD EPYC)."]}